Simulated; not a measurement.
{"formula": "ScAuAl2", "space_group": "P4/mmm", "property": "electric field gradients and quadrupole couplings", "method": {"name": "r²SCAN", "program": "dft", "known_error": "These runs use's own PAW data, which differ from the ground state's."}, "notes": ["The gradients are for atoms at rest. Vzz is the tensor's principal value of largest size. A coupling is the size of eQVzz/h, for the isotope's tabulated quadrupole moment Q (Stone, IAEA, INDC(NDS)-0833, 2021).", "Spin–orbit coupling is left out, which can move the gradients at and beside Au. In our tests it moved some heavy elements' by next to nothing, and Bi's in Bi₂Se₃ by over half."], "caution": "Some of these results are doubtful; see the notes after them.", "structure": {"cell": {"a": 4.108, "c": 4.079}, "sites": [["Sc", "1a", 0, 0, 0], ["Au", "1c", 0.5, 0.5, 0], ["Al", "2e", 0, 0.5, 0.5]], "relaxed_in": "r²SCAN", "starting_structure": "a calculated one from the Alexandria database"}, "values": {"sites": {"Sc": {"Vzz_1e21_V_per_m2": 0.39, "asymmetry": 0.0, "isotope": "45Sc", "quadrupole_coupling_size_MHz": 2.08, "highest_NQR_line_MHz": 0.445}, "Au": {"Vzz_1e21_V_per_m2": 4.75, "asymmetry": 0.0, "Vzz_axis": "along c", "isotope": "197Au", "quadrupole_coupling_size_MHz": 62.8, "highest_NQR_line_MHz": 31.4}, "Al": {"Vzz_1e21_V_per_m2": 1.9, "asymmetry": 0.9, "isotope": "27Al", "quadrupole_coupling_size_MHz": 6.74, "highest_NQR_line_MHz": 1.81}}}, "ground_state": {"method": "r²SCAN", "program": "dft", "energy_above_hull_meV_per_atom": 81, "magnetic_order": "none"}, "notes_on_the_results": {"notes": ["By Löwdin's projections in the DFT code, Au's d orbitals hold 9.53 electrons, and dxy + dx²−y² − (dxz + dyz)/2 − dz² is −0.03, with z along the axis of Vzz. These counts move charge from anions to cations, so they compare only between sites with like neighbours, and to about 0.03 electron. A positive imbalance makes Vzz more positive, but uneven p orbitals, which aren't counted, often outweigh it.", "The gradient at Au is less sure than the known error says. Those of linear gold(I) were 11 to 38% too small, and those of square-planar gold(III) up to 1.9 mm/s off, most of all where the measured one is near zero.", "At Sc and Al, a coarser mesh of k-points may change the gradient by up to a quarter, or by 0.04 × 10²¹ V/m² where it is small.", "Where the asymmetry is near 1, Vzz's sign and axis say little.", "The remaining notes are on the crystal's structure and ground state.", "Another structure of this formula, one from Alexandria in space group Cmcm, lies 76 meV per atom below the crystal."]}, "run_times": {"this_property": ["r²SCAN single point with electric field gradients (4 atoms, 14,400 k-points): 85 s on 4 vCPUs (Intel Xeon).", "r²SCAN single point with electric field gradients on a coarser k-mesh as a check (4 atoms, 5,488 k-points): 27 s on 4 vCPUs (Intel Xeon).", "r²SCAN single point (4 atoms, 3,042 k-points): 21 s on 4 vCPUs (Intel Xeon).", "Together these used 8.9 vCPU-minutes."]}}